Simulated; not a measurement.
{"formula": "Ag3Sb", "space_group": "Pmm2", "property": "phonon-limited electrical resistivity", "method": {"name": "An attempt at harmonic phonons and their coupling to the electrons by linear response in r²SCAN, without spin–orbit coupling", "program": "dft", "known_error": "In our tests, several metals that have been made had an imaginary phonon in PBEsol, and of the 48 that didn't, three had one in r²SCAN."}, "notes": ["The remaining notes are on the crystal's structure and ground state.", "A real form can lie above another if it is made at high pressure or temperature. DFT can also misrank two forms, as r²SCAN puts rutile above anatase, and hcp Co above bcc."], "structure": {"cell": {"a": 3.261, "b": 4.681, "c": 5.165}, "sites": [["Ag", "1a", 0, 0, 0], ["Ag", "1b", 0, 0.5, 0.329], ["Ag", "1c", 0.5, 0, 0.4712], ["Sb", "1d", 0.5, 0.5, 0.82]], "relaxed_in": "r²SCAN", "starting_structure": "a calculated one from the Materials Project"}, "values": {"resistivity_300K_microohm_cm": null}, "ground_state": {"method": "r²SCAN", "program": "dft", "energy_above_hull_meV_per_atom": 115, "magnetic_order": "none"}, "notes_on_the_results": {"notes": ["No value is given. In r²SCAN it has an imaginary harmonic phonon, of 5.2i meV at q = (0, 0.5, 0.5) in the reciprocal axes of the cell that is given. The crystal may distort, or be held by its atoms' own motion, or the functional may be wrong. In that phonon, Sb has 100% of the atoms' mean square displacement. That displacement is 100% along a. Of the mean square motion between Sb and its nearest neighbours (Ag), 23% is along the bonds and the rest across them.", "The remaining notes are on the crystal's structure and ground state.", "Another structure of this formula, a measured one (COD 1510041) in space group Pmmn, lies 70 meV per atom below the crystal."]}, "run_times": {"this_property": ["r²SCAN single point (4 atoms, 120 k-points): 5 s on 4 vCPUs (AMD EPYC).", "r²SCAN relaxation (4 atoms, 480 k-points, 8 steps): 21 s on 4 vCPUs (AMD EPYC).", "r²SCAN relaxation (4 atoms, 2,520 k-points, 7 steps): 20 s on 16 vCPUs (AMD EPYC).", "r²SCAN DFPT electron–phonon coupling with its ground state, Boltzmann resistivity and Eliashberg equations, stopped early after an imaginary phonon (4 atoms, 432 k-points, 16-point q-mesh): 97 s on 60 vCPUs (Intel Xeon).", "Together these used 1.7 vCPU-hours."]}}